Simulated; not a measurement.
{"material": "amorphous SiO₂/largely crystalline HfO₂ with an oxide layer of 75% In and 25% La", "family": "dipole layers between amorphous silica and largely crystalline hafnia", "design": {"dopant": "La", "codopant": "In", "share": 75}, "added_cations_1e14_per_cm2": {"In": 5.44, "La": 1.81}, "method": "Learned potentials made this structure. NEP89 quenched the two films, and PET-MAD relaxed them, and then, with every mass set to 25 u, melted the middle of the stack at 5000 K, held it at 3200 K for 4.5 ps, cooled it to 1400 K in 9 ps and then to 100 K, and relaxed it. r²SCAN at 500 eV (PAW, Γ point, dipole correction) then relaxed it for up to 12 steps, towards 0.12 eV/Å. Atoms tagged 0 stayed where the potentials put them, and those tagged 2 moved as one body. The undoped stacks' and crystalline oxides' values were calculated beforehand in the DFT code, with the same PAW files. A threshold shift is the vacuum step of a blank, which is the same stack with a layer of HfO₂, less this stack's.", "check_against_measurements": "This method missed its check: for six elements, differences between mean shifts were 0.32 V off, where 0.25 was allowed and predicting no change gives 0.44. That supports a large change's direction, and not its size. The other quantities are unchecked. No measured shift was compared for In.", "limits": "There is no silicon channel, gate metal or fixed charge, and the layer was put at the interface by hand. The potentials have no explicit long-range electrostatics. PET-MAD's energies favour large dipoles more than r²SCAN's do, so it probably exaggerates differences between layers. The slab's free faces can set its gap. The melt's height is fixed by an assumed volume for each oxide, which the added thickness mostly repeats.", "note": "This is one small glass. Its step scatters from glass to glass by 0.6 to 1.2 V, depending on the layer, so only the mean of many is a prediction. A state's shares are as the DFT code divides it among the atoms, and another division would give other shares.", "zero_of_the_shifts": "The blank only adds HfO₂ to HfO₂, which should shift nothing, yet its vacuum step lies 0.26 ± 0.05 V from that of the stack with no layer, for an unknown cause. So the zero of these shifts is unsure by about that much, and those from the blank were mostly more negative than the measured ones. This layer's mean shift is negative from the blank and positive from the stack with no layer, so the calculation doesn't show which way it moves a threshold.", "threshold_shift_of_all_cells_V": {"mean": -0.252, "standard_error": 0.069, "cells": 127, "mean_from_the_stack_with_no_layer": 0.016}, "r2SCAN": {"vacuum_step_hafnia_less_silica_eV": -1.609, "slab_gap_eV": 3.269, "highest_filled_state_shares": {"Si": 0.0, "O": 0.95, "Hf": 0.05, "In": 0.0, "La": 0.0}, "lowest_empty_state_shares": {"Si": 0.04, "O": 0.55, "Hf": 0.05, "In": 0.35, "La": 0.01}, "threshold_shift_V": 0.449, "largest_force_left_eV_per_angstrom": 0.398, "dopants": {"In": {"effective_coordination_number": 4.55, "oxygen_bond_angstrom": 2.122, "share_of_its_oxygens_on_Si": 0.58, "share_of_its_oxygens_on_Hf": 0.42}, "La": {"effective_coordination_number": 6.06, "oxygen_bond_angstrom": 2.468, "share_of_its_oxygens_on_Si": 0.36, "share_of_its_oxygens_on_Hf": 0.73}}, "Si_O_Si_bridges": 39, "oxygens_on_one_Si": 18, "O_O_bonds": 0}, "structure_from_the_learned_potentials": {"cell_angstrom": [10.5, 10.5, 30.0], "elements": "Si Si O O Si O Si O Si Si O O O O O O Si O O Si O O Si O O O O O Si O O O O Si O O Si Si O O Si O Si Si O O Si Si O O O O O O Si O O O O O O O Si O O Si O Si Si O O Si O O O O O O Hf O Hf O O O Hf O O O O O O O Hf O O Hf O O O Hf O Hf Hf Hf Hf O Hf O Hf Hf O Hf O O O O O Hf O O Hf Hf O O Hf Hf O O O O O O O O O Hf Hf O O O Hf O Hf Hf O O In O In O La O O In In La O O O O O In O In", "tags": "01010000111000011101111001001111111001100001110001010110001110011110111022211112211121111122122211112122122121122121211221212111121112221121111211111111111111111111", "positions_angstrom": [[4.026, 0.804, 6.389], [8.572, 4.331, 13.689], [7.85, 9.579, 5.542], [7.865, 5.843, 13.585], [6.425, 9.243, 6.3], [7.815, 1.216, 8.756], [9.622, 6.257, 6.218], [5.628, 2.714, 9.036], [6.323, 9.122, 10.433], [2.679, 2.576, 10.963], [1.261, 2.894, 11.687], [0.784, 2.546, 5.698], [5.471, 4.987, 5.749], [0.204, 5.222, 5.517], [9.85, 6.064, 7.836], [5.705, 7.862, 9.596], [6.531, 1.574, 9.733], [0.11, 10.236, 12.68], [6.724, 6.075, 7.81], [6.529, 6.436, 9.39], [10.366, 4.414, 9.976], [3.634, 3.815, 10.551], [0.351, 4.201, 11.504], [9.876, 7.841, 5.871], [8.093, 5.905, 5.708], [0.455, 9.937, 17.346], [2.8, 4.302, 5.637], [1.184, 4.244, 7.71], [4.188, 0.726, 13.128], [5.745, 0.157, 10.161], [1.443, 6.339, 9.466], [2.334, 1.975, 9.523], [2.814, 5.368, 17.875], [4.714, 4.048, 9.346], [5.572, 5.256, 9.954], [3.598, 0.368, 7.922], [8.024, 10.09, 8.666], [1.386, 6.757, 11.042], [3.613, 9.748, 12.692], [4.524, 2.376, 6.232], [1.084, 0.961, 6.001], [5.212, 10.276, 5.916], [9.383, 9.387, 6.112], [7.154, 1.844, 12.635], [1.387, 5.399, 11.978], [3.401, 1.663, 12.076], [1.238, 4.073, 6.098], [2.177, 0.593, 8.711], [4.113, 4.438, 7.89], [1.598, 10.192, 15.077], [6.049, 7.687, 5.902], [1.839, 9.953, 9.767], [2.629, 0.649, 5.52], [7.951, 9.373, 10.126], [1.31, 5.67, 17.238], [6.734, 9.429, 7.902], [9.28, 9.691, 7.718], [1.032, 0.646, 7.588], [9.557, 4.224, 12.414], [1.426, 5.08, 15.712], [0.071, 7.624, 11.466], [10.432, 10.447, 5.419], [4.257, 4.004, 6.332], [7.148, 2.201, 11.075], [7.387, 3.222, 13.42], [9.306, 10.156, 13.55], [8.267, 0.762, 13.004], [0.467, 5.274, 8.73], [0.376, 0.206, 15.966], [6.295, 8.56, 11.948], [3.442, 3.429, 14.765], [6.55, 6.152, 6.215], [5.481, 9.884, 23.769], [7.947, 8.464, 22.426], [2.931, 10.007, 23.882], [5.742, 1.187, 13.075], [3.144, 2.086, 17.532], [0.186, 1.332, 21.838], [6.152, 5.757, 14.94], [10.454, 10.035, 23.925], [9.783, 1.46, 23.572], [3.559, 8.615, 17.068], [0.307, 8.259, 21.974], [1.459, 5.993, 20.149], [9.55, 4.798, 23.439], [9.456, 6.862, 19.468], [9.248, 3.058, 19.966], [0.177, 4.768, 21.81], [5.259, 8.399, 14.601], [8.706, 0.952, 18.214], [3.042, 6.665, 23.81], [7.971, 4.612, 22.255], [6.914, 10.393, 18.335], [0.546, 3.124, 23.719], [8.416, 6.49, 23.9], [6.702, 10.069, 22.199], [6.59, 0.15, 16.365], [8.081, 4.93, 18.622], [5.341, 5.065, 21.718], [3.296, 9.138, 15.176], [5.51, 1.408, 21.963], [4.173, 9.031, 19.812], [4.186, 8.347, 23.32], [1.876, 3.12, 22.193], [10.104, 4.955, 19.787], [2.698, 8.374, 21.906], [1.587, 10.07, 22.276], [9.458, 10.413, 15.165], [4.238, 1.16, 23.573], [10.336, 8.578, 18.582], [5.868, 8.432, 18.566], [9.608, 8.139, 23.477], [0.356, 6.55, 23.781], [5.486, 5.414, 18.634], [2.776, 4.912, 21.965], [3.754, 7.108, 19.526], [5.763, 1.851, 24.581], [6.436, 3.978, 19.556], [9.286, 4.068, 15.069], [8.633, 3.07, 24.281], [6.912, 6.439, 22.382], [3.312, 5.069, 19.824], [8.021, 0.98, 22.851], [4.384, 5.919, 15.894], [4.305, 5.048, 23.474], [7.529, 6.949, 18.642], [7.874, 6.477, 10.266], [2.637, 10.296, 20.055], [0.827, 7.169, 17.424], [3.462, 3.124, 23.643], [6.977, 6.76, 20.475], [5.207, 8.77, 21.511], [8.381, 8.76, 18.036], [5.534, 6.876, 23.756], [2.716, 1.256, 22.051], [1.669, 6.574, 22.212], [3.355, 1.663, 19.435], [6.567, 2.554, 18.245], [5.994, 4.403, 24.261], [2.006, 3.175, 20.116], [4.552, 6.949, 17.541], [6.767, 7.032, 16.492], [9.28, 1.023, 20.102], [6.823, 2.917, 23.341], [3.983, 0.639, 14.738], [0.313, 1.829, 16.217], [7.096, 8.94, 15.328], [2.705, 7.628, 11.372], [3.004, 5.462, 14.311], [4.974, 0.333, 19.038], [8.748, 3.131, 17.051], [0.313, 4.541, 17.935], [10.44, 9.926, 20.043], [1.923, 3.003, 16.039], [8.462, 7.332, 11.999], [5.158, 2.268, 16.102], [6.55, 4.076, 15.792], [2.721, 7.544, 14.136], [4.881, 5.777, 13.296], [7.51, 0.093, 20.35], [4.506, 3.306, 19.873], [1.66, 9.471, 11.697], [8.497, 8.7, 13.648], [4.471, 7.715, 12.638]]}, "structure_after_r2SCAN": {"cell_angstrom": [10.5, 10.5, 30.0], "elements": "Si Si O O Si O Si O Si Si O O O O O O Si O O Si O O Si O O O O O Si O O O O Si O O Si Si O O Si O Si Si O O Si Si O O O O O O Si O O O O O O O Si O O Si O Si Si O O Si O O O O O O Hf O Hf O O O Hf O O O O O O O Hf O O Hf O O O Hf O Hf Hf Hf Hf O Hf O Hf Hf O Hf O O O O O Hf O O Hf Hf O O Hf Hf O O O O O O O O O Hf Hf O O O Hf O Hf Hf O O In O In O La O O In In La O O O O O In O In", "tags": "01010000111000011101111001001111111001100001110001010110001110011110111022211112211121111122122211112122122121122121211221212111121112221121111211111111111111111111", "positions_angstrom": [[4.026, 0.804, 6.389], [8.428, 4.433, 13.586], [7.85, 9.579, 5.542], [7.8, 5.973, 13.499], [6.425, 9.243, 6.3], [7.815, 1.216, 8.756], [9.622, 6.257, 6.218], [5.628, 2.714, 9.036], [6.28, 9.146, 10.405], [2.658, 2.665, 10.953], [1.24, 2.978, 11.678], [0.784, 2.546, 5.698], [5.471, 4.987, 5.749], [0.204, 5.222, 5.517], [9.85, 6.064, 7.836], [5.685, 7.867, 9.585], [6.539, 1.59, 9.732], [0.203, 10.363, 12.819], [6.724, 6.075, 7.81], [6.535, 6.449, 9.39], [10.329, 4.386, 9.928], [3.57, 3.909, 10.474], [0.228, 4.216, 11.484], [9.876, 7.841, 5.871], [8.093, 5.905, 5.708], [0.287, 10.241, 17.53], [2.8, 4.302, 5.637], [1.184, 4.244, 7.71], [4.204, 0.864, 13.101], [5.729, 0.184, 10.133], [1.398, 6.354, 9.507], [2.317, 1.953, 9.564], [2.687, 5.748, 18.106], [4.727, 4.063, 9.336], [5.613, 5.244, 9.955], [3.598, 0.368, 7.922], [8.024, 10.09, 8.666], [1.288, 6.817, 11.069], [3.547, 9.922, 12.686], [4.524, 2.376, 6.232], [1.084, 0.961, 6.001], [5.212, 10.276, 5.916], [9.383, 9.387, 6.112], [7.151, 1.924, 12.634], [1.131, 5.486, 12.011], [3.496, 1.884, 12.086], [1.238, 4.073, 6.098], [2.177, 0.593, 8.711], [4.113, 4.438, 7.89], [1.595, 10.521, 15.326], [6.049, 7.687, 5.902], [1.859, 9.92, 9.74], [2.629, 0.649, 5.52], [7.926, 9.388, 10.135], [1.17, 6.0, 17.464], [6.734, 9.429, 7.902], [9.28, 9.691, 7.718], [1.032, 0.646, 7.588], [9.355, 4.138, 12.286], [1.343, 5.424, 15.935], [0.01, 7.779, 11.429], [10.432, 10.447, 5.419], [4.257, 4.004, 6.332], [7.156, 2.231, 11.067], [7.202, 3.319, 13.441], [9.343, 10.33, 13.602], [8.391, 1.015, 13.061], [0.467, 5.274, 8.73], [0.29, 0.462, 16.119], [6.239, 8.633, 11.936], [3.27, 3.74, 14.835], [6.55, 6.152, 6.215], [4.912, 10.377, 23.877], [7.378, 8.958, 22.534], [2.362, 10.501, 23.99], [5.812, 1.102, 13.029], [3.095, 2.57, 17.606], [-0.356, 1.933, 21.959], [6.177, 6.184, 15.01], [9.885, 10.528, 24.033], [9.214, 1.954, 23.68], [3.466, 8.98, 17.188], [-0.289, 8.714, 22.076], [1.109, 6.487, 20.258], [8.981, 5.291, 23.547], [9.2, 7.324, 19.675], [8.472, 3.56, 20.142], [-0.362, 5.226, 21.884], [5.214, 8.676, 14.657], [8.561, 1.397, 18.318], [2.473, 7.158, 23.918], [7.402, 5.106, 22.363], [6.797, 10.766, 18.344], [-0.023, 3.617, 23.827], [7.847, 6.984, 24.008], [6.133, 10.562, 22.307], [6.544, 0.518, 16.368], [8.068, 5.409, 18.509], [4.626, 5.773, 21.798], [3.263, 9.441, 15.267], [4.942, 1.902, 22.071], [3.966, 9.519, 19.665], [3.617, 8.84, 23.428], [1.307, 3.613, 22.301], [9.772, 5.446, 19.832], [2.13, 8.867, 22.014], [1.018, 10.564, 22.384], [9.45, 10.562, 15.234], [3.669, 1.654, 23.681], [10.199, 8.986, 18.86], [5.716, 8.826, 18.56], [9.039, 8.633, 23.585], [-0.213, 7.044, 23.889], [5.636, 5.958, 18.545], [2.207, 5.405, 22.073], [3.564, 7.518, 19.67], [5.194, 2.344, 24.689], [6.496, 4.319, 19.407], [9.274, 4.203, 14.912], [8.064, 3.564, 24.389], [6.343, 6.932, 22.49], [3.11, 5.518, 20.175], [7.452, 1.474, 22.959], [4.4, 6.212, 16.039], [3.736, 5.541, 23.582], [7.323, 7.387, 18.725], [7.873, 6.542, 10.269], [2.547, 10.855, 19.941], [0.621, 7.48, 17.678], [2.893, 3.618, 23.751], [6.748, 7.141, 20.588], [4.686, 9.281, 21.564], [8.267, 9.223, 18.296], [4.965, 7.37, 23.864], [2.147, 1.749, 22.159], [1.1, 7.068, 22.32], [3.336, 2.195, 19.51], [6.453, 2.973, 18.06], [5.425, 4.897, 24.369], [1.931, 3.635, 20.263], [4.3, 7.205, 17.721], [7.034, 7.467, 16.384], [8.914, 1.494, 20.224], [6.254, 3.411, 23.449], [3.978, 0.897, 14.707], [0.188, 2.093, 16.331], [7.07, 9.312, 15.306], [2.611, 7.656, 11.479], [2.962, 5.785, 14.516], [4.905, 0.805, 19.048], [8.674, 3.523, 16.937], [0.187, 4.827, 18.122], [10.298, 10.483, 20.286], [1.768, 3.317, 16.134], [8.401, 7.51, 11.974], [5.072, 2.67, 16.023], [6.581, 4.452, 15.748], [2.638, 7.833, 14.29], [4.824, 6.056, 13.439], [7.205, 0.537, 20.459], [4.514, 3.898, 19.892], [1.591, 9.538, 11.675], [8.458, 8.931, 13.608], [4.392, 7.929, 12.703]]}, "run_times": ["melt and quench of 2 cells with the learned potential PET-MAD, 64 runs (164 atoms): 2,007 to 5,425 s each on 4 vCPUs (AMD EPYC, Intel Xeon).", "r²SCAN relaxation, 127 runs (164 atoms): 134 to 1,088 s each on 16 vCPUs (AMD EPYC, Intel Xeon).", "HSE06 single point, 4 runs (164 atoms): 428 to 749 s each on 16 vCPUs (AMD EPYC)."]}